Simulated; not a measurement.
{"formula": "NaC6O2Br4", "space_group": "P2_1/c", "property": "effective masses", "method": {"name": "r²SCAN+rVV10 without spin–orbit coupling or phonons, as the bare bands' conductivity masses, averaged over each edge's carriers at 300 K", "program": "The DFT code and BoltzTraP2 26.3.1", "known_error": "We have no test on magnets or on bands as narrow as its electrons' and holes', whose masses depend strongly on the functional, and whose real carriers often hop as small polarons."}, "notes": ["The layers lie in the ab plane.", "A carrier's mass is the harmonic mean over directions.", "The distance to the next band is the least at one k-point, among the states within 0.1 eV of the edge.", "The moments are held in their order, which a real crystal may have lost at 300 K. Another order, even of nearly the same energy, can halve or double a heavy mass.", "Values are capped at 50 mₑ. A heavier mass is only rough, and the interpolation's noise can make it far too light.", "The remaining notes are on the crystal's structure and ground state.", "r²SCAN+rVV10 can choose the wrong magnetic order, or give one to a crystal that really has none."], "caution": "Some of these results are doubtful; see the notes after them.", "structure": {"cell": {"a": 8.131, "b": 3.673, "c": 16.388, "beta": 111.8}, "sites": [["Na", "2a", 0, 0, 0], ["C", "4e", 0.3118, 0.0057, 0.4835], ["C", "4e", 0.3796, 0.6337, 0.9194], ["C", "4e", 0.4429, 0.1415, 0.5646], ["O", "4e", 0.1492, 0.0063, 0.4699], ["Br", "4e", 0.2072, 0.706, 0.3131], ["Br", "4e", 0.3537, 0.183, 0.1479]], "relaxed_in": "r²SCAN+rVV10", "starting_structure": "a measured one from the Crystallography Open Database"}, "values": {"electron_mass_mₑ": 5.1, "electron_masses_by_direction_mₑ": {"along b": 1.7, "at 28° from the normal to the bc plane": "over 50", "at 6° from [10−1]": "over 50"}, "electron_mass_within_layers_mₑ": 3.4, "electron_density_of_states_mass_mₑ": 8.4, "effective_density_of_conduction_states_at_300_K_per_cm3": 6.2e+20, "distance_to_the_next_conduction_band_of_its_spin_eV": 0.0, "hole_mass_mₑ": 4.6, "hole_masses_by_direction_mₑ": {"along b": 1.9, "at 5° from a": 9.6, "at 5° from the normal to the ab plane": "over 50"}, "hole_mass_within_layers_mₑ": 3.1, "hole_density_of_states_mass_mₑ": 8.2, "effective_density_of_valence_states_at_300_K_per_cm3": 5.9e+20, "distance_to_the_next_valence_band_of_its_spin_eV": 0.0}, "ground_state": {"method": "r²SCAN+rVV10", "program": "dft", "energy_above_hull_meV_per_atom": 324, "magnetic_order": "antiferromagnetic"}, "notes_on_the_results": {"notes": ["Electrons: 1.74 mₑ along b, 60 at 28° from the normal to the bc plane and 380 at 6° from [10−1], with a harmonic mean of 5.06. Within the layers the mass runs from 1.74 mₑ along b to 120 along a, with a harmonic mean of 3.43, or 3.37 with the heavier counted as 50. Their density-of-states mass, with all bands and valleys, is 8.44 mₑ. At the edge's own wavevector, the next band of its spin lies 0.02 eV higher. Among the states within 0.1 eV of the edge, that vertical distance falls to zero.", "Holes: 1.85 mₑ along b, 9.56 at 5° from a and 85 at 5° from the normal to the ab plane, with a harmonic mean of 4.56. Within the layers the mass runs from 1.85 mₑ along b to 9.62 along a, with a harmonic mean of 3.10. Their density-of-states mass, with all bands and valleys, is 8.23 mₑ. At the edge's own wavevector, the next band of its spin lies 0.02 eV lower. Among the states within 0.1 eV of the edge, that vertical distance falls to zero.", "The gap of these bands, 0.58 eV, is well under HSE06's, 1.33, so their edges may be other states than the real ones, or have other shapes.", "The magnetic cell is twice as large as the crystal's primitive cell. That folds the bands, so the next band can be the same one, brought from another wavevector.", "The remaining notes are on the crystal's structure and ground state.", "Where a spin is spread over several atoms, as here, the gap in r²SCAN+rVV10 was typically about half of HSE06's in our tests."]}, "run_times": {"this_property": ["r²SCAN+rVV10 single point with band energies, 6 runs (52 atoms, 50 k-points, spin-polarised): from 59 s (bands at 1 k-point) to 4.7 min (bands at 320 k-points) on 16 vCPUs (AMD EPYC), summing to 18 min.", "BoltzTraP2, band interpolation and Boltzmann transport (52 atoms, 8 bands, 502 irreducible k-points): 4 s on 4 vCPUs (Intel Xeon).", "Together these used 4.9 vCPU-hours."]}}